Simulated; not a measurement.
{"formula": "Li6TlIrO6", "space_group": "R-3m", "property": "magnetic ground state among collinear orders", "method": {"name": "r²SCAN", "program": "dft", "known_error": "On insulators without a U in our tests, it told rightly whether a magnet has a net moment or is an antiferromagnet in 124 of 135, missed measured ordered moments by 0.4 μB on average, and gave an order to 9 of 22 that really have none. Its competing phases and elements may have used any of our builds. Put on one zero, their energies agreed within 0.13 meV per atom in nine of ten, but about one magnetic run in fifty ended in another state."}, "notes": ["The moments are spins alone, and a site's is that within a sphere whose radius is about 0.4 of its atom's shortest bond. That holds only a third to three quarters of a 4d or 5d ion's spin.", "The values with spin–orbit coupling rest on a further run, with no atom moved and the spins started along c. All the others leave it out.", "The magnetic orders were compared without spin–orbit coupling, which is strong on Ir, and can change which is lowest."], "caution": "Some of these results are doubtful; see the notes after them.", "structure": {"cell": {"a": 8.204, "c": 7.175}, "sites": [["Li", "18f", 0.3403, 0, 0], ["Tl", "3b", 0, 0, 0.5], ["Ir", "3a", 0, 0, 0], ["O", "18h", 0.1167, 0.8833, 0.1556]], "relaxed_in": "r²SCAN", "starting_structure": "a calculated one, made by putting other elements into a structure from the Materials Project or the Crystallography Open Database and relaxing it with the learned potential PET-OMat"}, "values": {"magnetic_order": "antiferromagnetic", "kind_of_order_is_decided_in_this_method": true, "net_moment_μB_per_formula_unit": 0.0, "site_moments_μB": {"Ir": [0.86, -0.86], "O": [0.17, -0.17, 0.06, -0.06]}, "with_spin_orbit": {"sizes_of_spin_moments_μB": {"Ir": 0.76, "O": 0.09}}, "without_it_on_the_same_k_points": {"sizes_of_spin_moments_μB": {"Ir": 0.86, "O": {"from": 0.06, "to": 0.17}}}, "list_of_orders": [{"order": "the ground state's order (spins opposed in half of the Ir–Ir pairs at 5.29 Å and none at 5.34 Å)", "energy_meV_per_magnetic_atom": -6.3}, {"order": "spins opposed in none of the Ir–Ir pairs at 5.29 Å and all at 5.34 Å", "energy_meV_per_magnetic_atom": -5.9}, {"order": "spins opposed in all of the Ir–Ir pairs at 5.29 Å and all at 5.34 Å", "energy_meV_per_magnetic_atom": -0.5}, {"order": "parallel spins", "energy_meV_per_magnetic_atom": 0}]}, "ground_state": {"method": "r²SCAN", "program": "dft", "energy_above_hull_meV_per_atom": 32}, "notes_on_the_results": {"notes": ["By their coarse meshes of k-points, the list's energies can be several meV off.", "Spins are opposed in 1/3 of the Ir–Ir pairs at 5.31 Å and in 2/3 at 6.73 Å. The spins form alternating (101) layers, 5.0 Å apart.", "This is the lowest state found from 14 collinear starts. The list's distances and energies, per Ir, are from rougher runs with fewer k-points, on one structure close to the final one. With the two compared states relaxed and with the full k-points, this state lies 6.3 meV per Ir below parallel spins. The list leaves out further states, from +0.8 up.", "The starting structure's symmetry leaves electrons in a partly filled degenerate level, so strains that split it were tried too, and led to this state. Parallel spins weren't found with the same distortion, so the small difference between the two may hold more than a coupling of the spins.", "A distortion to a lower symmetry strains the crystal by up to 1.0% and shifts atoms by up to 0.03 Å, which is averaged out in the structure that is given. Before that averaging, Ir has 6 O (2 at 1.95 and 4 at 2.02 Å).", "Without a U, the gap in r²SCAN of a compound with moments on an open d shell can be several times too narrow."]}}